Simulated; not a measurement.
{"formula": "Li4Ta3NbO12", "space_group": "R3", "property": "barrier to an ion's migration", "of": {"ion": "Li", "charge": 1, "mechanism": "vacancy", "path": "the easiest"}, "method": {"name": "r²SCAN in a supercell, on paths from nudged elastic bands in the learned potential PET-MAD", "program": "The DFT code, with UPET 0.3.1 and ASE 3.30 for the paths"}, "notes": ["The barrier is the least energy, above the lowest form of one isolated vacancy, at which the hops that were found join into an endless path. The energy to make the vacancy, its binding to other defects, and zero-point motion are left out.", "The supercell has 80 atoms and repeats every 10.3 Å, with the crystal's lattice held. The vacancy is made by removing Li⁺, against a uniform background charge, so no polaron goes with it.", "The potential's own values, the neighbours at the saddle and the size corrections come from structures that the learned potential PET-MAD relaxed and DFT didn't. The potential was trained on r²SCAN, and has no notion of charge.", "Each energy has its own size correction, for the strain between the defect and its periodic copies, which the potential finds in a cell of 320 atoms.", "An element's sites are numbered in the order in which the structure lists them.", "Fixed settings of the search for hops, unless a run says otherwise: BFGS relaxes the defect's forms to 0.015 eV/Å or for 150 steps, whichever comes first. A band starts with 5 to 9 images between its ends, and has springs of 1 eV/Å² and the improved tangent. FIRE moves it to 0.3 eV/Å or for 25 steps, and then, with its top image climbing and looser limits for the others, to 0.04 eV/Å or for 80 steps. A band that passes a resting place is split there. A top image that hasn't settled is then moved on its own, by BFGS. A hop is given up if its ends relax to other places, if over 0.12 eV/Å is left on its top image, or if an atom jumps over 2.2 Å between images. In a larger cell BFGS relaxes each form and saddle to 0.01 eV/Å or for 110 steps, with a saddle kept from moving along its band. Any band still running 120 minutes into the search is stopped, and so is any relaxation at 180 minutes.", "Fixed settings of DFT's correction of a hop: it takes up to 10 quasi-Newton steps, which start from the potential's force constants and move no atom over 0.2 Å. They end once the next is predicted to change the energy by under 0.02 eV, or 0.06 after the last that is allowed, and that change is added. A saddle whose first forces reach 0.15 eV/Å (rms) is also tested by a step off it, if any step is left.", "The values leave out spin–orbit coupling.", "The remaining notes are on the crystal's structure and ground state.", "In a wide-gap oxide of Ti, V, Nb, Ta, Mo or W, the gap in r²SCAN is typically 0 to 15% below the measured edge of absorption, by our tests."], "caution": "Some of these results are doubtful; see the notes after them.", "structure": {"cell": {"a": 5.136, "c": 27.638}, "sites": [["Li", "3a", 0, 0, 0], ["Li", "3a", 0, 0, 0.2489], ["Li", "3a", 0, 0, 0.4987], ["Li", "3a", 0, 0, 0.7482], ["Ta", "3a", 0, 0, 0.1405], ["Ta", "3a", 0, 0, 0.3905], ["Ta", "3a", 0, 0, 0.8904], ["Nb", "3a", 0, 0, 0.6402], ["O", "9b", 0.0459, 0.7025, 0.3567], ["O", "9b", 0.0469, 0.3439, 0.1067], ["O", "9b", 0.0469, 0.3436, 0.6066], ["O", "9b", 0.0471, 0.703, 0.8567]], "relaxed_in": "r²SCAN", "starting_structure": "an ordered model of a disordered alloy, made by putting other elements into a structure from the Materials Project or the Crystallography Open Database and relaxing it with the learned potential PET-OMat"}, "values": {"barrier_eV": 1.3, "path_crosses_the_crystal": "in the ab plane", "hops_calculated_in_DFT": [{"between": "Li2 and Li1", "length_Å": 3.77, "saddle_above_the_lowest_form_eV": 1.3}, {"between": "Li2 and Li3", "length_Å": 3.76, "saddle_above_the_lowest_form_eV": 1.32}, {"between": "Li1 and Li4", "length_Å": 3.73, "saddle_above_the_lowest_form_eV": 1.36}, {"between": "Li3 and Li4", "length_Å": 3.76, "saddle_above_the_lowest_form_eV": 1.38}], "energy_above_the_lowest_form_eV": {"Li2": 0.0, "Li3": 0.06, "Li1": 0.08, "Li4": 0.1}, "neighbours_of_the_moving_ion": {"at_the_limiting_saddle": "2 O at 1.74 to 1.79 Å", "nearest_other_atom_there": "O at 2.11 Å", "nearest_O_there_had_they_not_moved": "1.45 to 1.60 Å", "nearest_O_when_it_is_on_its_lattice_site": "6 at 2.03 to 2.29 Å"}, "size_correction_in_the_barrier_eV": -0.04, "by_the_learned_potential_alone": {"barrier_eV": 1.26, "energies_along_the_limiting_hop_without_size_correction_eV": [0.0, 0.23, 0.71, 1.14, 1.3, 0.9, 0.43, 0.24, 0.1], "limiting_hop_bows_by_Å": 0.8}}, "ground_state": {"method": "r²SCAN", "program": "dft", "energy_above_hull_meV_per_atom": 1, "magnetic_order": "none"}, "notes_on_the_results": {"notes": ["As the potential relaxes it, without DFT, the vacancy is lowest at Li2. It is 0.05 eV higher at Li3, 0.10 eV higher at Li1 and 0.11 eV higher at Li4.", "For the lowest vacancy, the limiting saddle, the other forms and the other saddles, DFT's energy is that of a structure which the potential relaxed and DFT didn't, since DFT's forces on it were already small.", "On the potential's vacancy and saddle, r²SCAN found forces of 0.05 eV/Å (rms), so small that the energy to be gained by relaxing was only estimated.", "Joining hops into one network in all three directions takes 1.38 eV, by a calculation that rests partly on structures which only the potential relaxed.", "In the supercell the potential has 1.30 eV for the saddle that limits its own easiest path, and on the same structures, with no atom moved, a second potential, PET-OMat, has 1.34 eV.", "The search follows a limited number of forms and hops, and can miss a lower path. Of 10 candidate hops, 8 were followed to a saddle."]}, "run_times": {"this_property": ["The learned potential PET-MAD, relaxations and nudged elastic bands for a vacancy's hops (79 atoms, at least 8 paths, minima and saddles relaxed again with 319 atoms): 4.0 min on 16 vCPUs (Intel Xeon).", "The learned potential PET-MAD, finite-difference Hessian to precondition DFT's steps, 8 runs (79 atoms): 50 to 78 s each on 4 vCPUs, summing to 8.4 min.", "r²SCAN single point, 8 runs (79 atoms, 1 k-point, charged cell): 11 to 16 s each on 4 vCPUs (AMD EPYC), summing to 1.8 min.", "Together these used 1.8 vCPU-hours."]}}